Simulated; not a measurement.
{"formula": "SrPb2CrF8", "space_group": "P-1", "property": "refractive index and optical absorption", "method": {"name": "r²SCAN+U by independent particles, moved to HSE06's gap, without excitons, local fields, phonons or spin–orbit coupling", "program": "dft", "known_error": "We have no test on magnets, and in our tests on 54 other crystals with direct gaps over 1.2 eV, it missed the refractive index measured below the gap by 3% on average."}, "notes": ["In a magnet one shift for all transitions is crude, and those within an ion's own shell, which colour many such crystals, are missing. If p, d or f levels of Pb form a band edge, spin–orbit coupling mixes them, which can brighten a weak or forbidden transition, though not one that parity forbids, and can shrink the spread between polarisations.", "Spin–orbit coupling, which is left out, narrows the band gap by an estimated 0.31 eV, and may move the onsets by as much.", "The onsets share the error of HSE06's gap. In our tests on 44 magnetic insulators of 3d metals, HSE06 missed the measured gap, mostly an edge of absorption, by 0.7 eV on average, and was usually too wide.", "The remaining notes are on the crystal's structure and ground state.", "In our tests on five chlorides and bromides, the gap in r²SCAN with a U was up to 1.5 eV too narrow. We have tested no fluoride, whose gap may be several eV too narrow.", "With spin–orbit coupling a gap in r²SCAN+U is usually too narrow, so it needn't be nearer the real one than the gap without.", "r²SCAN+U can choose the wrong magnetic order, or give one to a crystal that really has none."], "caution": "The crystal's structure or ground state is in some doubt; see the notes after the results.", "values": {"refractive_index_at_long_wavelengths": 1.66, "electronic_permittivity": 2.76, "refractive_index_at_589_nm": 1.68, "birefringence_at_long_wavelengths": 0.009, "birefringence_at_589_nm": 0.009, "abbe_number": 42, "onset_of_direct_absorption_at_1_per_μm_eV": 4.28, "onset_above_band_gap_eV": 0.49, "onset_of_direct_absorption_at_10_per_μm_eV": 6.53, "direct_absorption_at_589_nm_per_μm": 0, "efficiency_of_an_ideal_solar_cell_0.5_μm_thick_by_direct_absorption_percent": 0.0}, "structure": {"cell": {"a": 4.203, "b": 5.763, "c": 8.09, "alpha": 84.47, "beta": 86.52, "gamma": 86.14}, "sites": [["Sr", "1a", 0, 0, 0], ["Pb", "2i", 0.4776, 0.4811, 0.2555], ["Cr", "1b", 0, 0, 0.5], ["F", "2i", 0.0366, 0.323, 0.7777], ["F", "2i", 0.0216, 0.1627, 0.2741], ["F", "2i", 0.3801, 0.7857, 0.4564], ["F", "2i", 0.5007, 0.7502, 0.9985]], "relaxed_in": "r²SCAN+U (U = 1 eV on Cr)", "starting_structure": "a calculated one from the Alexandria database"}, "ground_state": {"method": "r²SCAN+U", "program": "dft", "energy_above_hull_meV_per_atom": 62, "magnetic_order": "ferromagnetic", "kind_of_order_is_decided_in_this_method": false}, "notes_on_the_results": {"notes": ["Every transition is moved up by 1.15 eV, which makes the least direct gap 3.92 eV, as in HSE06. The band gap in HSE06 is 3.79 eV, and without a phonon or the flip of a spin nothing is absorbed between the two.", "The transition across r²SCAN+U's least direct gap, at Γ, is forbidden or nearly so: its Kane energy 2|p|²/m is under 0.01 eV. The first transition at that point whose mean Kane energy is 1 eV or more lies 2.34 eV higher.", "Direct absorption that is under 1 per μm, but can still matter in a thick piece, begins at the least direct gap of 3.92 eV.", "Some polarisation reaches 1 per μm at 4.10 eV, and at 5.34 eV all of them do, a spread of 1.24 eV. The first polarisation lies at 31° from a and the last at 29° from a, 59° apart.", "Up to 11 eV, the mean ε₂, smoothed by 0.1 eV, has a peak of 3.4 at 9.2 eV.", "The remaining notes are on the crystal's structure and ground state.", "The magnetic order is undecided, since the lowest states are too close to rank with confidence."]}, "run_times": {"this_property": ["HSE06 single point with band energies (12 atoms, 36 k-points, bands at 4 k-points, spin-polarised): 27 s on 16 vCPUs (Intel Xeon).", "r²SCAN+U single point with independent-particle optics (12 atoms, 224 k-points, 112-point k-mesh for the optics, 107 bands, k·p interpolation between the k-points, spin-polarised): 54 s on 16 vCPUs (Intel Xeon).", "r²SCAN+U single point with independent-particle optics (12 atoms, 224 k-points, 1 k-point for the optics, 31 empty bands, spin-polarised): 89 s on 16 vCPUs (Intel Xeon).", "Together these used 45 vCPU-minutes."]}}